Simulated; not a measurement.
{"material": "amorphous SiO₂/largely crystalline HfO₂ with an oxide layer of 50% Al and 50% Dy, at 3.6×10¹⁴ cations/cm²", "family": "thinner and thicker dipole layers between amorphous silica and largely crystalline hafnia", "design": {"dopant": "Al", "codopant": "Dy", "share": 50, "cations": 4}, "added_cations_1e14_per_cm2": {"Al": 1.81, "Dy": 1.81}, "method": "Learned potentials made this structure. NEP89 quenched the two films, and PET-MAD relaxed them, and then, with every mass set to 25 u, melted the middle of the stack at 5000 K, held it at 3200 K for 4.5 ps, cooled it to 1400 K in 9 ps and then to 100 K, and relaxed it. r²SCAN in our DFT code at 500 eV (PAW, Γ point, dipole correction) then relaxed it for up to 12 steps, towards 0.12 eV/Å. Atoms tagged 0 stayed where the potentials put them, and those tagged 2 moved as one body. The undoped stacks' and crystalline oxides' values were calculated beforehand in our DFT code, with the same PAW files. A threshold shift is the vacuum step of a blank, which is the same stack with a layer of HfO₂, less this stack's. The learned potential is poor for open 4f shells, so it melted Y in place of Dy, and only the DFT relaxation tells the two apart. There Dy is trivalent, with its 4f electrons held in the core, so their levels are left out of the gap. The blank's layer has as many cations as this one. What HSE06 adds to the blank is taken from a blank with eight. No cell was tested for whether bonds still join the silica to the hafnia.", "check_against_measurements": "At this dose the method failed its check. With La, Al and Y, mean shifts from the blank were 0.165 V off, where predicting no shift gives 0.166, though the three came out in the measured order. From the stack with no layer, which wasn't the check's zero, they were 0.05 V off. The measured values were interpolated or scaled from other doses, and the other elements and quantities are unchecked at this one. Measured with Al alone, in other stacks: +40 mV for each 10¹⁴/cm² (Suarez-Segovia et al., IEEE Electron Device Letters), and +0.12 V for 0.56 nm of its oxide (Zheng et al., IEEE Transactions on Electron Devices, 2022). Measured with Dy alone, in other stacks: about −0.25 V from a 1 nm cap, of which an unknown share reached the interface (Van Elshocht et al., Journal of Vacuum Science and Technology B 27, 209, 2009).", "limits": "There is no silicon channel, gate metal or fixed charge, and the layer was put at the interface by hand. The potentials have no explicit long-range electrostatics. PET-MAD's energies favour large dipoles more than r²SCAN's do, so it probably exaggerates differences between layers. The slab's free faces can set its gap. The melt's height is fixed by an assumed volume for each oxide, which the added thickness mostly repeats.", "note": "This is one small glass. Its step scatters from glass to glass by 0.6 to 1.2 V, depending on the layer, so only the mean of many is a prediction. A state's shares are as our DFT code divides it among the atoms, and another division would give other shares.", "caution": "Some of these results are doubtful; see the notes after them.", "zero_of_the_shifts": "The blank only adds HfO₂ to HfO₂, which should shift nothing, yet its vacuum step lies 0.21 ± 0.05 V from that of the stack with no layer, for an unknown cause. So the zero of these shifts is unsure by about that much, and those from the blank were mostly more negative than the measured ones. This layer's mean shift is negative from the blank and positive from the stack with no layer, so the calculation doesn't show which way it moves a threshold.", "threshold_shift_of_all_cells_V": {"mean": -0.112, "standard_error": 0.088, "cells": 124, "mean_from_the_stack_with_no_layer": 0.103}, "r2SCAN": {"vacuum_step_hafnia_less_silica_eV": -1.965, "slab_gap_eV": 3.737, "highest_filled_state_shares": {"O": 0.95, "Si": 0.03, "Hf": 0.0, "Dy": 0.01, "Al": 0.0}, "lowest_empty_state_shares": {"O": 0.39, "Si": 0.0, "Hf": 0.61, "Dy": 0.0, "Al": 0.0}, "threshold_shift_V": 0.369, "largest_force_left_eV_per_angstrom": 0.114, "dopants": {"Al": {"effective_coordination_number": 4.38, "oxygen_bond_angstrom": 1.824, "share_of_its_oxygens_on_Si": 0.25, "share_of_its_oxygens_on_Hf": 0.75}, "Dy": {"effective_coordination_number": 4.67, "oxygen_bond_angstrom": 2.246, "share_of_its_oxygens_on_Si": 0.8, "share_of_its_oxygens_on_Hf": 0.5}}, "Si_O_Si_bridges": 39, "oxygens_on_one_Si": 18, "O_O_bonds": 0}, "structure_from_the_learned_potentials": {"cell_angstrom": [10.5, 10.5, 28.0], "elements": "O O Si O O O O O O Si Si O Si Si Si O O O Si O O O Si O O O Si Si O O Si O O O Si O Si O O Si O O O O O Si O Si O Si Si O O Si Si Si O O O O O Si O O O O Si Si O O O O Hf O O Hf Hf O O Hf O O O Hf O O O O O O O O O Hf O O O Hf Hf O O Hf O Hf O O Hf O Hf O Hf O O O Hf O Hf Hf O O O O O Hf Hf O Hf Hf Hf Hf O O O O O O Hf O O O O Hf O O O Dy Dy O Al Al O O O O", "tags": "0111101110000010111110111110000101101110001000100110001101101110110101012112212111112221121122221122211112222121211112222211211211111122112222221111111111", "positions_angstrom": [[4.499, 5.243, 8.226], [1.949, 2.333, 9.847], [4.825, 1.341, 12.778], [5.502, 2.81, 12.817], [2.161, 8.146, 11.626], [5.368, 9.921, 8.055], [9.394, 0.137, 13.427], [7.907, 9.654, 10.892], [2.589, 5.499, 12.974], [0.792, 3.009, 8.876], [7.914, 2.068, 6.602], [8.447, 5.785, 8.735], [2.76, 0.124, 5.862], [0.438, 2.083, 6.091], [7.722, 5.666, 10.212], [2.792, 8.955, 5.448], [10.475, 5.386, 13.581], [7.609, 7.126, 10.872], [1.457, 5.424, 14.17], [10.069, 10.307, 16.885], [8.515, 4.393, 15.067], [0.823, 3.657, 5.707], [3.623, 8.259, 11.004], [6.146, 1.019, 10.048], [8.18, 1.637, 11.526], [9.991, 2.89, 12.566], [2.308, 1.674, 11.326], [3.788, 9.513, 8.249], [1.086, 4.467, 8.157], [6.609, 2.054, 5.597], [2.963, 7.455, 6.279], [4.306, 7.011, 10.192], [4.731, 3.863, 5.971], [6.192, 0.318, 12.592], [4.644, 5.498, 9.816], [4.02, 1.155, 5.443], [2.388, 4.483, 11.729], [1.383, 6.943, 14.875], [7.892, 1.904, 14.134], [8.201, 5.135, 7.278], [9.337, 1.757, 5.849], [6.716, 5.608, 6.709], [1.294, 0.559, 11.848], [8.079, 3.522, 7.306], [2.84, 0.066, 7.481], [6.01, 0.874, 8.471], [6.205, 5.091, 10.154], [5.057, 2.26, 6.129], [9.622, 5.495, 6.508], [10.006, 3.883, 11.246], [7.097, 0.507, 11.219], [3.342, 8.028, 7.756], [1.396, 0.926, 5.401], [5.08, 5.308, 6.696], [2.546, 7.774, 15.662], [9.212, 8.941, 16.922], [7.493, 1.018, 7.792], [3.855, 1.147, 11.497], [2.347, 2.98, 12.318], [1.676, 6.366, 6.296], [3.584, 4.608, 10.646], [9.01, 1.65, 12.932], [9.956, 3.101, 9.803], [4.261, 6.503, 5.898], [3.604, 9.452, 9.866], [8.632, 4.789, 11.268], [0.707, 5.04, 6.645], [8.192, 8.329, 11.762], [0.707, 1.94, 7.673], [0.888, 4.729, 11.105], [5.08, 1.998, 7.742], [4.648, 8.376, 12.293], [9.019, 4.862, 21.06], [3.795, 4.583, 17.242], [7.079, 0.199, 16.557], [3.768, 2.276, 22.165], [7.268, 2.276, 22.167], [4.21, 10.105, 16.848], [5.517, 6.225, 22.54], [3.79, 6.249, 18.376], [1.958, 10.236, 18.92], [7.771, 8.498, 17.704], [8.967, 0.28, 19.033], [0.344, 0.937, 18.394], [0.264, 8.999, 20.784], [9.02, 3.42, 22.589], [3.767, 8.998, 20.781], [2.451, 7.356, 17.279], [8.855, 8.636, 15.337], [3.772, 6.276, 20.582], [0.324, 5.069, 16.96], [7.208, 5.414, 17.013], [7.262, 8.997, 20.782], [9.012, 10.111, 21.067], [7.266, 6.278, 20.582], [9.013, 0.976, 22.539], [2.089, 2.322, 18.719], [0.391, 6.319, 18.461], [5.515, 10.114, 21.07], [7.272, 3.748, 20.773], [2.017, 3.418, 22.583], [9.012, 4.122, 16.946], [5.678, 3.37, 15.528], [7.579, 10.144, 14.598], [5.252, 2.167, 18.335], [0.268, 6.279, 20.58], [5.52, 4.864, 21.058], [5.516, 0.98, 22.546], [0.264, 7.521, 22.17], [7.644, 2.901, 17.819], [3.766, 7.522, 22.17], [5.643, 10.184, 18.888], [9.012, 8.666, 22.594], [5.582, 5.242, 18.988], [1.896, 3.515, 17.002], [2.048, 5.238, 18.966], [7.138, 6.686, 18.487], [0.266, 2.275, 22.164], [2.015, 6.222, 22.536], [3.77, 3.746, 20.772], [2.016, 0.976, 22.537], [0.264, 1.028, 20.58], [10.425, 2.61, 17.273], [7.156, 1.033, 18.43], [7.262, 7.522, 22.171], [6.594, 5.827, 13.745], [6.759, 3.751, 14.039], [2.015, 10.11, 21.065], [5.454, 7.542, 13.856], [5.74, 3.846, 17.394], [5.353, 7.594, 17.932], [9.042, 5.421, 18.839], [1.897, 4.212, 15.138], [10.185, 7.846, 17.569], [3.773, 1.028, 20.582], [2.015, 8.665, 22.593], [3.581, 0.924, 18.375], [2.656, 1.589, 16.468], [7.263, 1.028, 20.583], [0.268, 3.748, 20.77], [5.513, 8.669, 22.599], [2.019, 4.862, 21.058], [9.016, 6.224, 22.538], [5.518, 3.422, 22.585], [3.968, 7.22, 15.135], [8.836, 6.529, 14.107], [0.91, 9.259, 12.886], [6.073, 8.852, 15.286], [3.29, 0.251, 15.484], [5.787, 9.242, 17.114], [2.252, 9.316, 15.103], [4.171, 0.78, 14.12], [7.35, 8.433, 13.188], [9.648, 7.967, 12.342]]}, "structure_after_r2SCAN": {"cell_angstrom": [10.5, 10.5, 28.0], "elements": "O O Si O O O O O O Si Si O Si Si Si O O O Si O O O Si O O O Si Si O O Si O O O Si O Si O O Si O O O O O Si O Si O Si Si O O Si Si Si O O O O O Si O O O O Si Si O O O O Hf O O Hf Hf O O Hf O O O Hf O O O O O O O O O Hf O O O Hf Hf O O Hf O Hf O O Hf O Hf O Hf O O O Hf O Hf Hf O O O O O Hf Hf O Hf Hf Hf Hf O O O O O O Hf O O O O Hf O O O Dy Dy O Al Al O O O O", "tags": "0111101110000010111110111110000101101110001000100110001101101110110101012112212111112221121122221122211112222121211112222211211211111122112222221111111111", "positions_angstrom": [[4.499, 5.243, 8.226], [1.966, 2.428, 9.848], [4.897, 1.724, 12.72], [5.593, 3.177, 12.678], [2.16, 8.364, 11.685], [5.368, 9.921, 8.055], [9.362, 0.469, 13.338], [7.915, 9.917, 10.828], [2.596, 5.834, 12.799], [0.792, 3.009, 8.876], [7.914, 2.068, 6.602], [8.447, 5.785, 8.735], [2.76, 0.124, 5.862], [0.438, 2.083, 6.091], [7.721, 5.858, 10.195], [2.792, 8.955, 5.448], [10.472, 5.85, 13.481], [7.685, 7.366, 10.774], [1.471, 5.932, 13.987], [10.04, 10.994, 16.708], [8.536, 4.828, 14.966], [0.823, 3.657, 5.707], [3.59, 8.413, 10.998], [6.107, 1.15, 10.032], [8.188, 1.929, 11.445], [10.031, 3.186, 12.531], [2.35, 1.898, 11.353], [3.788, 9.513, 8.249], [1.086, 4.467, 8.157], [6.609, 2.054, 5.597], [2.963, 7.455, 6.279], [4.21, 7.123, 10.198], [4.731, 3.863, 5.971], [6.246, 0.644, 12.598], [4.626, 5.629, 9.792], [4.02, 1.155, 5.443], [2.38, 4.706, 11.66], [1.436, 7.501, 14.621], [7.91, 2.305, 14.044], [8.201, 5.135, 7.278], [9.337, 1.757, 5.849], [6.716, 5.608, 6.709], [1.361, 0.794, 11.919], [8.079, 3.522, 7.306], [2.84, 0.066, 7.481], [6.01, 0.874, 8.471], [6.193, 5.338, 10.187], [5.057, 2.26, 6.129], [9.622, 5.495, 6.508], [10.016, 4.109, 11.169], [7.125, 0.77, 11.184], [3.342, 8.028, 7.756], [1.396, 0.926, 5.401], [5.08, 5.308, 6.696], [2.571, 8.3, 15.498], [9.272, 9.573, 16.814], [7.493, 1.018, 7.792], [3.912, 1.426, 11.48], [2.334, 3.231, 12.314], [1.676, 6.366, 6.296], [3.597, 4.698, 10.606], [9.017, 1.982, 12.853], [9.97, 3.204, 9.806], [4.261, 6.503, 5.898], [3.561, 9.571, 9.847], [8.623, 4.981, 11.25], [0.707, 5.04, 6.645], [8.209, 8.589, 11.679], [0.707, 1.94, 7.673], [0.89, 4.954, 11.02], [5.08, 1.998, 7.742], [4.694, 8.637, 12.198], [9.023, 5.642, 20.92], [3.807, 5.25, 17.116], [7.038, 0.757, 16.439], [3.772, 3.055, 22.026], [7.272, 3.056, 22.028], [4.182, 10.73, 16.747], [5.52, 7.004, 22.401], [3.808, 6.924, 18.232], [1.968, 10.939, 18.796], [7.876, 9.129, 17.654], [8.978, 0.99, 18.886], [0.357, 1.597, 18.228], [0.268, 9.778, 20.644], [9.024, 4.199, 22.45], [3.771, 9.777, 20.641], [2.436, 7.943, 17.105], [8.891, 9.121, 15.277], [3.775, 7.056, 20.442], [0.309, 5.754, 16.797], [7.246, 6.099, 16.825], [7.266, 9.776, 20.643], [9.016, 10.89, 20.927], [7.269, 7.057, 20.442], [9.017, 1.756, 22.4], [2.127, 3.022, 18.582], [0.401, 6.988, 18.314], [5.519, 10.894, 20.93], [7.276, 4.527, 20.634], [2.02, 4.197, 22.444], [9.022, 4.745, 16.84], [5.689, 3.962, 15.376], [7.562, 10.599, 14.495], [5.256, 2.85, 18.151], [0.272, 7.058, 20.441], [5.524, 5.644, 20.919], [5.52, 1.759, 22.407], [0.268, 8.301, 22.03], [7.635, 3.56, 17.693], [3.77, 8.302, 22.03], [5.628, 10.894, 18.765], [9.015, 9.445, 22.455], [5.604, 5.933, 18.83], [1.895, 4.172, 16.88], [2.063, 5.948, 18.84], [7.161, 7.354, 18.333], [0.27, 3.054, 22.024], [2.019, 7.002, 22.397], [3.774, 4.526, 20.632], [2.02, 1.755, 22.397], [0.267, 1.807, 20.441], [10.44, 3.281, 17.165], [7.154, 1.692, 18.272], [7.266, 8.301, 22.031], [6.647, 6.24, 13.646], [6.815, 4.18, 13.888], [2.019, 10.889, 20.925], [5.515, 7.937, 13.79], [5.744, 4.521, 17.217], [5.37, 8.281, 17.807], [9.039, 6.127, 18.704], [1.931, 4.79, 15.022], [10.344, 8.608, 17.505], [3.777, 1.807, 20.443], [2.019, 9.444, 22.453], [3.599, 1.609, 18.233], [2.583, 2.175, 16.348], [7.267, 1.807, 20.444], [0.272, 4.527, 20.63], [5.517, 9.448, 22.459], [2.023, 5.641, 20.919], [9.02, 7.004, 22.399], [5.522, 4.201, 22.445], [3.989, 7.692, 15.039], [8.846, 6.99, 14.107], [0.904, 9.511, 12.907], [6.071, 9.34, 15.194], [3.239, 0.821, 15.385], [5.756, 9.896, 16.973], [2.276, 9.843, 14.985], [4.253, 1.296, 14.106], [7.382, 8.765, 13.115], [9.652, 8.264, 12.293]]}, "notes_on_the_results": {"known_limit": "Where our DFT code holds a lanthanide's 4f shell in the core, it uses pslibrary's PAW files with an added f projector. That projector was set by agreement with VASP, so a repeat in VASP isn't wholly independent. "}, "run_times": ["melt and quench of 2 cells with the learned potential PET-MAD, 64 runs (154 atoms): 1,965 to 4,939 s each on 4 vCPUs (AMD EPYC, Intel Xeon).", "r²SCAN relaxation in our DFT code, 126 runs (154 atoms): 100 to 594 s each on 16 vCPUs (AMD EPYC, Intel Xeon).", "HSE06 single point in our DFT code, 4 runs (154 atoms): 413 to 609 s each on 16 vCPUs (AMD EPYC)."]}